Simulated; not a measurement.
{"formula": "CaAlSiO4F", "space_group": "C2/c", "property": "point defect", "of": {"defect": "N on O's site", "site": ["O", "8f", 0.0981, 0.2054, 0.6113]}, "method": {"name": "r²SCAN supercell at one k-point, searched from several starting structures in PBEsol, relaxed in VASP, given its energies by single points in our DFT code, corrected for its size, and set against HSE06's band edges", "program": "VASP 6.6.1 for the supercells' structures, with our DFT code for their energies, our DFT code for the band edges and the permittivity, our DFT code for the search for higher spins, and pydefect 0.10.1 for the correction", "known_error": "Twenty-four acceptors' levels were 0.26 eV from measured ones on average, and mostly too deep; formation energies were 0.5 eV off for Schottky and Frenkel pairs, nearly all in halides, and a like calculation of neutral oxygen vacancies was 0.8 eV off. All those tests but the oxygen vacancies' had VASP's energies for the supercells, and not our DFT code's. For those energies the cells weren't relaxed again in our DFT code, which would usually change the energies only slightly. A capture's relaxation and emission peak are more sensitive to that."}, "notes": ["The remaining notes are on the crystal's structure and ground state.", "The gap in r²SCAN is typically 20 to 30% too narrow, by our tests."], "structure": {"cell": {"a": 6.445, "b": 8.503, "c": 6.923, "beta": 114.81}, "sites": [["Ca", "4e", 0, 0.3356, 0.25], ["Al", "4a", 0, 0, 0], ["Si", "4e", 0, 0.6855, 0.25], ["O", "8f", 0.0981, 0.2054, 0.6113], ["O", "8f", 0.196, 0.4345, 0.9075], ["F", "4e", 0, 0.0676, 0.25]], "relaxed_in": "r²SCAN", "starting_structure": "a measured one from the Crystallography Open Database"}, "values": {"host_band_gap_eV": 7.27, "stable_charges": null, "transition_levels": [{"charges": "+3/+2", "above_valence_band_eV": null, "below_conduction_band_eV": null}, {"charges": "+2/+1", "above_valence_band_eV": null, "below_conduction_band_eV": null}, {"charges": "+1/0", "above_valence_band_eV": null, "below_conduction_band_eV": null}, {"charges": "0/-1", "above_valence_band_eV": 2.91, "below_conduction_band_eV": 4.36}], "formation_energy_with_fermi_level_at_valence_band_top_eV": {"+3": null, "+2": -0.02, "+1": null, "0": 2.86, "-1": 5.77}, "formation_energy_with_fermi_level_in_mid_gap_eV": 2.14, "growth_for_these_energies": {"favours_the_defect": "most", "chemical_potentials_from_elements_at_0_K_eV": {"N": -1.03, "O": -3.71}, "in_equilibrium_with": ["N₂ gas at 1000 K and 1 bar", "solid CaF₂ from the Materials Project", "solid Ca₃Al₂Si₃O₁₂ from the Materials Project", "solid Al₂O₃ from the Materials Project", "solid Si₂ON₂ from the Materials Project"]}, "unpaired_electrons": {"+3": null, "+2": 1, "+1": null, "0": 1, "-1": 0}, "capture_of_a_carrier": {"charge_before": 0, "captures": "electron", "zero_phonon_line_eV": 4.35, "relaxation_energy_eV": 1.49, "mean_phonon_energy_meV": 77, "huang_rhys_factor": null, "classical_barrier_to_nonradiative_capture_eV": null, "emission_peak_if_radiative_eV": 2.87, "emission_width_at_300_K_eV": 0.84}}, "ground_state": {"method": "r²SCAN", "program": "our DFT code", "energy_above_hull_meV_per_atom": 0, "magnetic_order": "none"}, "notes_on_the_results": {"notes": ["Charges from +3 to −1 were calculated, in a supercell of 80 atoms whose images lie 9.8 Å apart. There, at one mean-value k-point, away from Γ, VASP relaxed 15 defect structures with PBEsol, and then, with r²SCAN, the best at each charge that the defect held. A relaxation stops, often at its first step in the second functional, once it is predicted to gain under 4 meV more in the first or 8 meV in the second, and that gain is counted. One that runs out of steps may have up to 50 meV left. The size correction (after Kumagai and Oba) uses a static permittivity of 7.2 to 12.4 by axis. Of two sites it is on the one that is lowest at a charge of −1, by 0.02 eV in PBEsol. Its other charges were started only there, and on another site its levels may differ.", "Aligned by the mean electrostatic potential, HSE06's valence-band top lies 0.85 eV below r²SCAN's, and its conduction-band bottom 0.23 eV above r²SCAN's, whose gap is 6.18 eV with the supercell's settings. Unless it is said below, a deep level stays put while those edges move, so its depth changes by that edge's shift.", "The formation energies and levels are from single points in our DFT code with r²SCAN, at the same k-point, on the structures that VASP relaxed: the perfect cell's and the defect's at charges of +3, +2, +1, 0 and −1. The elements' energies are our DFT code's too, as the chemical potentials are. The structures, the spins, the orbitals that decide which states count and the relaxation that follows a capture are VASP's. So are r²SCAN's own gap and band edges above, and the energy by which the perfect crystal traps a carrier, which therefore compares only roughly with the energies here.", "At a charge of −1, it has 1 Si at 1.65 Å, 1 Al at 1.86 Å and 2 Ca at 2.29 to 2.37 Å, where O had 1 Si at 1.64 Å, 1 Al at 1.91 Å and 2 Ca at 2.38 to 2.56 Å. At a charge of 0, with one unpaired electron and 74% of the atoms' spin on one N, it has 1 Si at 1.72 Å, 1 Al at 1.93 Å and 2 Ca at 2.51 Å, where O had 1 Si at 1.64 Å, 1 Al at 1.91 Å and 2 Ca at 2.38 to 2.56 Å. At a charge of +1, it has 1 O at 1.59 Å, 1 Si at 1.75 Å and 1 Al at 1.90 Å, where O had 1 Si at 1.64 Å, 1 Al at 1.91 Å and 1 Ca at 2.38 Å (of which 1 Ca is now 3.09 Å away), and lies 0.7 Å off the site. At a charge of +2, with one unpaired electron and 93% of the atoms' spin on one N and one O, it has 1 O at 1.38 Å, 1 Si at 1.78 Å and 1 Al at 1.97 Å, where O had 1 Si at 1.64 Å, 1 Al at 1.91 Å and 1 Ca at 2.38 Å (of which 1 Ca is now 2.92 Å away), and lies 0.5 Å off the site, and one Si atom has moved 1.0 Å away from the defect's site. At a charge of +3, with two unpaired electrons and 87% of the atoms' spin on one N and one O, it has 1 O at 1.26 Å, where O had 1 Si at 1.64 Å, 1 Al at 1.91 Å and 1 Ca at 2.38 Å (of which 1 Ca is now 3.27 Å away, 1 Al is now 2.25 Å away and 1 Si is now 1.88 Å away), and lies 0.7 Å off the site, and one Si atom has moved 1.0 Å away from the defect's site.", "Where a closed shell's last filled and first empty orbitals lay close in energy and were at least partly localised, our DFT code relaxed it in r²SCAN both without spin and as a triplet. For the charge of +3, where they lay 0.75 eV apart, the triplet was then relaxed in VASP too, and there it lies 0.20 eV lower than the closed shell, and so takes its place. No state with opposed spins and no net moment was sought.", "At a charge of 0 the defect can capture an electron from the conduction-band bottom, which frees 4.35 eV. The atoms then move, by 2.1 amu^½ Å in mass-weighted distance, and give 1.49 eV to phonons, so the emission peaks at 2.87 eV. Of that relaxation, 0.51 eV is the correction for the cell's size, mostly for the ions' polarisation beyond it. The motion and its forces are only those within the cell. By the forces that set off that motion, the phonons' mean energy is 77 meV. That makes the band 0.79 eV wide at half its height in the cold, and 0.84 eV at 300 K. The classical barrier to capture and the Huang–Rhys factor are too sensitive to the small forces that were left on the initial structure to be given. Any error in HSE06's gap passes into these energies. Stiff modes rule the phonons' mean energy, so a Huang–Rhys factor made from it would be a lower bound. In our tests in GaN, this method's emission peaks were 0.15 to 0.9 eV too low.", "F₂, N₂ and O₂ are taken as no richer than at 1000 K and 1 bar, and all else is at 0 K. With the Fermi level near enough to the valence-band top, or less than 1.50 eV below the conduction-band bottom, its energy may be below zero, and if so it would form until it had pushed the Fermi level back.", "The size correction reaches 1.9 eV, so the energy at a charge of +3 is less sure. By this method, the last hole at a charge of +3 is bound hardly more deeply, if at all, than one that traps itself in the perfect crystal, which gains 0.91 eV with its self-interaction avoided. So it may belong or pass to the host, and that charge may not be stable. The charge +1 came out stable by no more than this method's error, so it may not be stable at all. Each charge's spin was chosen in PBEsol, unless a triplet was run as above, and at a k-point that splits degenerate levels, so a higher one may be the true one. Only the nearest neighbours are listed, so longer bonds may be left out. HSE06 often makes so wide a gap too narrow, by a few tenths of an eV or, in the widest, by over 2 eV, so levels may lie further from one edge or both than is given, and one just inside the true gap may be missed. The edges' error also passes into the formation energies of charged states, and of those with a shallow or localised carrier.", "At one or more charges, the potentials at the distant atoms, on which the correction for the supercell's size is aligned, disagree among themselves. So that correction is unusually uncertain there, and the values that it's likeliest to spoil aren't given.", "With two or more holes, this defect may have a lower structure than the search found, since the atoms around it can then bond or move in more ways than were tried. So the values that this is likeliest to change aren't given, and the others are for the structures that were found."]}, "run_times": {"this_property": ["Our DFT code, r²SCAN single point, 7 runs: from 8 s (16 atoms, 63 k-points) to 34 s (80 atoms, 1 k-point, spin-polarised, charged cell) on 4 vCPUs, summing to 2.2 min.", "Our DFT code, HSE06 single point (16 atoms, 30 k-points): 19 s on 16 vCPUs (AMD EPYC).", "Our DFT code, r²SCAN single point with band energies (16 atoms, 135 k-points, bands at 4 k-points): 17 s on 4 vCPUs (AMD EPYC).", "Our DFT code, r²SCAN DFPT Γ-point phonons, permittivity and Born charges with their ground state (16 atoms, 63 k-points, further k-points of its own for the field's response): 32 s on 16 vCPUs (AMD EPYC).", "pydefect, finite-size charge corrections, 21 runs: 1 to 4 s each on 4 vCPUs, summing to 49 s.", "Our DFT code, r²SCAN relaxation of a supercell's atoms, to compare its spins, 2 runs (80 atoms, 1 k-point): 2.3 min (3 steps) and 8.3 min (spin-polarised, 6 steps) on 4 vCPUs (Intel Xeon).", "Its runs, timed or not, include those on the perfect crystal, and any on an element, but not those behind its hull of competing phases."]}}